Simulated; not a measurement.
{"formula": "BaMnAsF", "space_group": "P4/nmm", "property": "vacancy", "of": {"defect": "As vacancy", "charge": 0}, "method": {"name": "r²SCAN supercell, relaxed in a fixed cell", "program": "dft", "known_error": "In 25 pure metals the vacancy's energy was 0.3 eV from the measured one on average and up to 1.1 eV off, and five vacancies other than O's in compounds with a gap were 0.2 to 1.1 eV too low; no alloy or metallic compound was checked, and of magnetic compounds only two oxides, whose O vacancies were 0.3 and 0.9 eV too high."}, "notes": ["It is in an antiferromagnetic supercell of 64 atoms that repeats every 12.1 Å.", "In the compound the chemical potential of As is at most its element's, and wherever it is lower, the vacancy costs less by as much.", "Only the neutral defect was calculated, though in a crystal with a gap a charged one may cost less.", "The remaining notes are on the crystal's structure and ground state.", "r²SCAN can choose the wrong magnetic order, or give one to a crystal that really has none."], "caution": "Some of these results are doubtful; see the notes after them.", "values": {"formation_energy_with_its_atom_put_in_its_element_eV": 3.86, "the_same_with_no_atom_moved_eV": 4.09, "element_as": "black As (space group Cmce, not its usual form)", "change_of_net_moment_muB": 1.0}, "structure": {"origin_choice": 2, "cell": {"a": 4.266, "c": 9.606}, "sites": [["Ba", "2c", 0.25, 0.25, 0.3391], ["Mn", "2a", 0.75, 0.25, 0], ["As", "2c", 0.25, 0.25, 0.8492], ["F", "2b", 0.75, 0.25, 0.5]], "relaxed_in": "r²SCAN", "starting_structure": "a calculated one from the Open Quantum Materials Database"}, "ground_state": {"method": "r²SCAN", "program": "dft", "energy_above_hull_meV_per_atom": 0, "magnetic_order": "antiferromagnetic"}, "notes_on_the_results": {"notes": ["Relaxing moves the nearest atoms: 4 Mn by 0.05 to 0.26 Å inwards.", "The crystal's gap in r²SCAN is 1.30 eV, and the vacancy leaves 1.0 electrons in it, about 0.6 eV above the valence band. Its empty levels lie down to about 0.1 eV under the conduction band.", "A learned potential (PET-OMat) gave DFT its first guess. It finds the crystal itself ready to distort, which may be its own error, so it didn't look for other minima, and one may be lower.", "The remaining notes are on the crystal's structure and ground state.", "Without a U, the gap in r²SCAN of a compound with moments on an open d shell can be several times too narrow."]}, "run_times": {"this_property": ["The learned potential PET-OMat, relaxations of a supercell with a vacancy (63 atoms, 1 defect position): 48 s on 16 vCPUs (Intel Xeon).", "r²SCAN relaxation in a fixed cell, 2 runs (9 k-points, spin-polarised): 64 s (64 atoms, 4 steps) and 83 s (63 atoms, 5 steps) on 16 vCPUs (AMD EPYC).", "r²SCAN single point, 2 runs (8 atoms, spin-polarised): 13 s (72 k-points) and 16 s (128 k-points) on 4 vCPUs (AMD EPYC).", "r²SCAN single point, 2 runs (63 atoms, spin-polarised): 58 s (16 k-points) and 73 s (9 k-points) on 16 vCPUs (AMD EPYC).", "Together these used 89 vCPU-minutes.", "Its runs, timed or not, include those on the perfect crystal, but not any shared ones behind its element's energy."]}}